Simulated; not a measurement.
{"formula": "Pt2NiGe", "space_group": "Fmmm", "property": "Seebeck coefficient against doping and temperature", "of": {"carriers": "holes"}, "method": {"name": "Boltzmann equation at a constant relaxation time, on HSE06's bands with spin–orbit coupling, as our own script fitted them to its levels and r²SCAN's", "program": "The DFT code and BoltzTraP2 26.3.1", "known_error": "In our tests on five undoped semimetals at 300 K, it had the wrong sign in two, and missed the measured coefficients by 8 to 79 μV/K, while it gave another, Fe₂VAl, a false gap of about 1 eV. In later tests with the DFT code on ScAs and WSi₂, whose bands overlap by over 1 eV, it had the right signs, and missed their small coefficients by up to 7 μV/K. Our only test on a doped crystal whose bands overlap by over 0.1 eV in r²SCAN was Cu₃SbSe₄, which is really a semiconductor, and there it missed measured coefficients by up to 370 μV/K."}, "notes": ["BoltzTraP2 interpolated the bands from 851 k-points that symmetry leaves distinct, and misses further points near the edges by about 4 meV.", "Each mass is that of one parabolic band with as many holes and the same conductivity or Seebeck coefficient. Those are of the holes alone, and count the undoped crystal's own among them.", "The values without an axis are for grains of all orientations side by side.", "While one sign of carrier conducts, the coefficient depends on how the relaxation time changes with energy, and not on its length. The second set of values has scattering in proportion to the density of states, which in doped crystals missed measurements by more, nearly always falling short, and sometimes had the wrong sign. Among undoped semimetals it had the measured sign in CoSi, NbP, NbAs, TaAs and ScAs, but on r²SCAN's bands not in Fe₂VAl.", "Doping only moves the Fermi level in the static crystal's bands, which is crude at 10²¹ per cm³. Phonon drag and polarons are left out, and whether the crystal can be so doped or so heated isn't calculated."], "caution": "Some of these results are doubtful; see the notes after them.", "values": {"net_doping_per_cm3": [1e+18, 1e+19, 1e+20, 1e+21], "seebeck_coefficient_microvolt_per_K": {"300 K": [20, 20, 25, 40], "600 K": [29, 29, 34, 58], "900 K": [22, 22, 26, 52]}, "seebeck_coefficient_with_scattering_by_density_of_states_microvolt_per_K": {"300 K": [1, 2, 3, 7], "600 K": [-11, -10, -9, -3], "900 K": [-25, -25, -24, -18]}, "seebeck_coefficient_by_axis_microvolt_per_K": {"a": {"300 K": [16, 17, 24, 47], "600 K": [19, 20, 26, 62], "900 K": [7, 8, 13, 50]}, "b": {"300 K": [14, 15, 21, 39], "600 K": [19, 20, 25, 53], "900 K": [10, 10, 14, 44]}, "c": {"300 K": [27, 27, 29, 36], "600 K": [47, 47, 49, 58], "900 K": [49, 49, 51, 62]}}, "conductivity_over_relaxation_time_1e18_per_ohm_m_s": {"300 K": [54, 54, 56, 83], "600 K": [64, 65, 66, 84], "900 K": [76, 76, 76, 87]}, "conductivity_over_relaxation_time_by_axis_1e18_per_ohm_m_s": {"a": {"300 K": [44, 44, 45, 70], "600 K": [57, 57, 58, 74], "900 K": [71, 71, 71, 80]}, "b": {"300 K": [56, 56, 57, 84], "600 K": [68, 68, 69, 85], "900 K": [81, 81, 81, 90]}, "c": {"300 K": [63, 63, 65, 93], "600 K": [68, 69, 70, 93], "900 K": [75, 75, 76, 92]}}, "undoped_seebeck_coefficient_microvolt_per_K": {"300 K": 20, "600 K": 29, "900 K": 22}, "undoped_seebeck_coefficient_with_scattering_by_density_of_states_microvolt_per_K": {"300 K": 1, "600 K": -11, "900 K": -25}, "undoped_seebeck_coefficient_by_axis_microvolt_per_K": {"a": {"300 K": 16, "600 K": 19, "900 K": 7}, "b": {"300 K": 14, "600 K": 19, "900 K": 10}, "c": {"300 K": 27, "600 K": 47, "900 K": 49}}, "undoped_conductivity_over_relaxation_time_1e18_per_ohm_m_s": {"300 K": 54, "600 K": 64, "900 K": 76}, "undoped_conductivity_over_relaxation_time_by_axis_1e18_per_ohm_m_s": {"a": {"300 K": 44, "600 K": 57, "900 K": 71}, "b": {"300 K": 56, "600 K": 68, "900 K": 81}, "c": {"300 K": 63, "600 K": 68, "900 K": 75}}, "undoped_carriers_of_each_sign_per_cm3": {"300 K": 5e+20, "600 K": 6.4e+20, "900 K": 8.4e+20}, "fermi_level_below_the_valence_band_top_eV": {"300 K": [0.23, 0.23, 0.24, 0.32], "600 K": [0.22, 0.22, 0.23, 0.3], "900 K": [0.21, 0.21, 0.22, 0.28]}, "conductivity_mass_in_electron_masses": {"300 K": [0.5, 0.5, 0.5, 0.5], "600 K": [0.53, 0.53, 0.54, 0.57], "900 K": [0.63, 0.63, 0.63, 0.68]}, "seebeck_mass_in_electron_masses": {"300 K": [2.0, 2.0, 2.1, 2.3], "600 K": [2.0, 2.0, 2.1, 2.3], "900 K": [2.1, 2.1, 2.1, 2.2]}, "highest_power_factor_over_relaxation_time_1e10_W_per_m_K2_s": {"300 K": 13, "600 K": 28, "900 K": 24}, "doping_at_that_power_factor_per_cm3": {"300 K": 1e+21, "600 K": 1e+21, "900 K": 1e+21}, "seebeck_coefficient_at_that_power_factor_microvolt_per_K": {"300 K": 40, "600 K": 58, "900 K": 52}, "overlap_of_these_bands_eV": 0.51}, "structure": {"cell": {"a": 7.366, "b": 7.679, "c": 7.848}, "sites": [["Pt", "8f", 0.25, 0.25, 0.25], ["Pt", "8g", 0.1964, 0, 0], ["Ni", "8h", 0, 0.3025, 0], ["Ge", "8i", 0, 0, 0.2661]], "relaxed_in": "r²SCAN", "starting_structure": "a calculated one from the Materials Project"}, "ground_state": {"method": "r²SCAN", "program": "dft", "energy_above_hull_meV_per_atom": 16, "magnetic_order": "none"}, "notes_on_the_results": {"notes": ["The bands are r²SCAN's, corrected by a fit to HSE06's own levels at 54 k-points. Near the edges the fit misses a point that is left out of it by about 12 meV, on average.", "The bands have an overlap of 0.51 eV, against an overlap of 0.35 eV in r²SCAN with spin–orbit coupling. A narrow gap or an overlap can change much with the method, and these results with it. HSE06 was made self-consistent on a thin k-mesh, which can widen a narrow gap by about 0.05 eV.", "Within 0.3 eV of their top, the valence bands have maxima at the zone-boundary point k = (1, 0, 0) (one valley), at a point near k = (0.25, 0, 0) (2 valleys, 0.19 eV lower) and at a point near k = (0.27, 0.27, 0.33) (8 valleys, 0.20 eV lower). Here k is in the reciprocal axes of the conventional cell. Valleys with a barrier of under 15 meV between them count as one.", "If the real crystal has a gap, even HSE06 may leave it too narrow or closed, since the structure was relaxed without one, which can move the bonds that set it.", "The undoped crystal's own electrons and holes change the coefficient by 10 μV/K or more up to 10²¹ per cm³ at 300 K, up to 10²¹ at 600 K and up to 10²¹ at 900 K, and the second set's often at heavier doping and lower temperature too. Those values hang on the overlap, and on giving electrons and holes the same relaxation time.", "The undoped values hang on the overlap, and the coefficient above all on the assumption that electrons and holes have the same relaxation time. At 600 and 900 K the two sets disagree even in its sign, so the bands alone don't settle it.", "The highest power factor is sought among the dopings of 10¹⁷ to 10²¹ per cm³ that give the coefficient the carriers' own sign, and leave the Fermi level within 0.5 eV of the overlap. At 300, 600 and 900 K it is still rising at one of those limits. At 300, 600 and 900 K its coefficient is under 100 μV/K in size, so the carriers' own conduction of heat would leave a poor thermoelectric."]}, "run_times": {"this_property": ["r²SCAN+SOC single point with band energies, 14 runs (8 atoms, 8×8×8 k-mesh): from 17 s (bands at 12 k-points) to 40 s (bands at 92 k-points) on 16 vCPUs (AMD EPYC), summing to 6.5 min.", "Gaussian-process model of a hybrid's correction to the bands, 4 runs: 3 to 5 s each on 4 vCPUs (AMD EPYC), summing to 16 s.", "HSE06+SOC single point with band energies, 3 runs (8 atoms, 45 k-points, light settings): from 6.0 min (bands at 12 k-points) to 7.1 min (bands at 18 k-points) on 16 vCPUs (AMD EPYC), summing to 19 min.", "BoltzTraP2, band interpolation and Boltzmann transport (8 atoms, 11 bands, 851 irreducible k-points): 56 s on 4 vCPUs (AMD EPYC).", "BoltzTraP2, band interpolation and search for valleys (8 atoms, 11 bands, 851 irreducible k-points): 47 s on 4 vCPUs (AMD EPYC).", "Together these used 7.0 vCPU-hours."]}}